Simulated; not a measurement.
{"formula": "Zr10RhSnSb4", "space_group": "I422", "property": "Mössbauer parameters", "of": {"nucleus": "119Sn"}, "method": {"name": "r²SCAN", "program": "dft", "known_error": "In our tests its isomer shifts missed 27 measured ones by 0.12 mm/s on average, and its splittings were typically a quarter off, and too large for tin(II)."}, "notes": ["The parameters are for atoms at rest. Velocities are for the γ ray of 23.87 keV. The splitting has the sign of eQVzz, for the excited level's tabulated quadrupole moment Q of −132 mb (Stone, IAEA, INDC(NDS)-0833, 2021).", "The isomer shift is against CaSnO₃ or SnO₂, from the density at the nucleus by a straight line that is fitted to the measured shifts of 27 sites. How well it ranks similar crystals hasn't been tested.", "Spin–orbit coupling is left out, which can move the gradients at and beside Sn and Sb. In our tests it moved some heavy elements' by next to nothing, and Bi's in Bi₂Se₃ by over half."], "structure": {"cell": {"a": 11.17, "c": 5.588}, "sites": [["Zr", "4c", 0, 0.5, 0], ["Zr", "16k", 0.0772, 0.2167, 0.2441], ["Rh", "2a", 0, 0, 0], ["Sn", "2b", 0, 0, 0.5], ["Sb", "8j", 0.163, 0.663, 0.25]], "relaxed_in": "r²SCAN", "starting_structure": "a calculated one, made by putting other elements into a structure from the Materials Project or the Crystallography Open Database and relaxing it with the learned potential PET-OMat"}, "values": {"sites": {"Sn": {"isomer_shift_mm_per_s": 1.6, "quadrupole_splitting_mm_per_s": -0.6, "Vzz_1e21_V_per_m2": 7.24, "asymmetry": 0, "Vzz_axis": "along c (towards a neighbouring Rh)"}}}, "ground_state": {"method": "r²SCAN", "program": "dft", "energy_above_hull_meV_per_atom": 24, "magnetic_order": "none"}, "notes_on_the_results": {"notes": ["By Löwdin's projections, Sn's valence shell holds 1.29 s and 3.15 p electrons, of which the p orbital along the axis of Vzz holds 0.99 electrons, and the two across it 1.08 each on average. These counts move charge from anions to cations, so they compare only between sites with like neighbours, and to about 0.03 electron. In our tests an imbalance of under 0.2 electron followed the gradient poorly. In a few test crystals an s electron was worth about +3.6 mm/s of shift, and a p electron −0.4."]}, "run_times": {"this_property": ["r²SCAN single point with electric field gradients, 2 runs (16 atoms): 25 s (320 k-points) and 29 s (648 k-points) on 16 vCPUs (AMD EPYC).", "r²SCAN single point (16 atoms, 320 k-points): 41 s on 16 vCPUs (AMD EPYC).", "Together these used 25 vCPU-minutes."]}}